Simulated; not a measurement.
{"formula": "ZnWO4", "space_group": "P2/c", "property": "point defect", "of": {"defect": "interstitial O"}, "method": {"name": "HSE06 supercell at one k-point, with the atoms held where r²SCAN left them after a search in PBEsol, and corrected for its size", "program": "VASP 6.6.1, with our DFT code for the band gap and the permittivities, and pydefect 0.10.1 for the correction", "known_error": "This sort of defect wasn't checked systematically, but donors' levels deeper than 0.1 eV were 0.3 eV from measured ones on average, and anion vacancies' 0.5 eV."}, "notes": ["Charges from +2 to −2 were calculated, in a supercell of 96 atoms whose images lie 11.0 Å apart. There, at one mean-value k-point, away from Γ, VASP relaxed 17 defect structures with PBEsol, and then, with r²SCAN, the best at each charge that the defect held. A relaxation stops, often at its first step in the second functional, once it is predicted to gain under 4 meV more in the first or 8 meV in the second, and that gain is counted. One that runs out of steps may have up to 50 meV left. The size correction (after Kumagai and Oba) uses a static permittivity of 14 to 22 by axis.", "Each charge's spin was chosen in PBEsol, at a k-point that splits degenerate levels, so a higher one may be the true one. Only its likeliest places were calculated, so a lower one may have been missed. Only the nearest neighbours are listed, so longer bonds may be left out.", "In such a compound of W, HSE06's gap may be too wide as well as too narrow, and the levels' depths err with it.", "The remaining notes are on the crystal's structure and ground state.", "In a wide-gap oxide of Ti, V, Nb, Ta, Mo or W, the gap in r²SCAN is typically 0 to 15% below the measured edge of absorption, by our tests."], "caution": "Some of these results are doubtful; see the notes after them.", "values": {"host_band_gap_eV": 4.39, "stable_charges": [1, 0, -2], "further_charges_may_be_stable": true, "transition_levels": [{"charges": "+1/0", "above_valence_band_eV": 1.31, "below_conduction_band_eV": 3.08}, {"charges": "0/-2", "above_valence_band_eV": 3.32, "below_conduction_band_eV": 1.07}]}, "structure": {"cell": {"a": 4.675, "b": 5.725, "c": 4.912, "beta": 90.56}, "sites": [["Zn", "2e", 0, 0.1795, 0.25], ["W", "2f", 0.5, 0.683, 0.25], ["O", "4g", 0.2438, 0.124, 0.5969], ["O", "4g", 0.2832, 0.394, 0.0635]], "relaxed_in": "r²SCAN", "starting_structure": "a measured one from the Crystallography Open Database"}, "ground_state": {"method": "r²SCAN", "program": "our DFT code", "energy_above_hull_meV_per_atom": 0, "magnetic_order": "none"}, "notes_on_the_results": {"notes": ["VASP then ran HSE06 on five of the defect's structures and on the perfect cell, with the atoms held. Those are the states that were stable in r²SCAN or might become so, and the hybrid hasn't tested any other charge. The valence-band top is the perfect cell's highest level, moved by r²SCAN's step from its k-point to the true top, and the gap of 4.4 eV is HSE06's by our DFT code. These values leave out spin–orbit coupling, which hardly changes the ground state's gap.", "The study in r²SCAN has these doubts. At a charge of +2, but for the move of the valence-band top to HSE06's, holes are bound hardly more deeply than in the perfect crystal, if at all, and may lie on the host. So that charge isn't counted. Whether a charge more positive than +1 is stable isn't known, since that turns on an energy that this method can't give. The hybrid ran only on its structures, so a level beside a charge of +2 isn't settled here either.", "As the Fermi level rises through the gap, the defect's charge goes from +1 to 0, then −2. (+1/0) lies 1.31 eV above the valence-band top and 3.08 eV below the conduction-band bottom. (0/−2) lies 3.32 eV above the valence-band top and 1.07 eV below the conduction-band bottom. It takes more than one electron at once (negative U), and there the charge −1 lies 0.39 eV higher.", "Counting from the valence-band top, the study from r²SCAN's energies, in the same gap, has (+2/+1) at 0.32 eV; (+1/0) at 1.40 eV; (0/−2) at 3.19 eV. Not all of that study's levels are settled.", "At a charge of −2, it has 2 W at 1.95 to 2.12 Å, 1 Zn at 2.18 Å and 3 O at 2.21 to 2.31 Å, and one O atom has moved 0.8 Å away from it. At a charge of 0, it has 1 O at 1.47 Å, and one O atom has moved 0.7 Å away from it. At a charge of +1, with one unpaired electron and 82% of the atoms' spin on two O, it has 1 O at 1.34 Å.", "At a charge of 0, HSE06 leaves a force of 1.5 eV/Å, net of any in the perfect cell, on an atom, so that state might gain up to some tenths of an eV by relaxing.", "The remaining notes are on the crystal's structure and ground state.", "Learned potentials relaxed some other structures of this formula and put them higher, and DFT didn't calculate them, so one may still be lower."]}, "run_times": {"this_property": ["Our DFT code, r²SCAN single point (12 atoms, 72 k-points): 9 s on 4 vCPUs (Intel Xeon Platinum 8259CL).", "Our DFT code, HSE06 single point with band energies (12 atoms, 48 k-points, bands at 5 k-points): 36 s on 16 vCPUs (AMD EPYC).", "Our DFT code, r²SCAN single point with band energies (12 atoms, 160 k-points, bands at 4 k-points): 10 s on 4 vCPUs (Intel Xeon 6975P-C).", "Our DFT code, r²SCAN DFPT Γ-point phonons, permittivity and Born charges with their ground state (12 atoms, 72 k-points, further k-points of its own for the field's response): 55 s on 4 vCPUs (Intel Xeon 6975P-C).", "pydefect, finite-size charge corrections, 20 runs: 2 to 3 s each on 4 vCPUs, summing to 46 s.", "Its runs, timed or not, include those on the perfect crystal, and the semilocal search for the defect's structures."]}}